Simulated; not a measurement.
{"formula": "HfNiSn", "space_group": "F-43m", "property": "the elastic constants, and the bulk, shear and Young's moduli", "method": {"name": "small strains, starting from the crystal as relaxed in PBEsol", "program": "our DFT code", "run_in": "PBEsol", "as_run": ["Our DFT code strained the relaxed crystal, in PBEsol."], "in_general": "The cell is strained slightly along each independent direction, its atoms are relaxed, and the elastic constants are read from the stresses, in the ground state's own method and magnetic order. The moduli are Hill's means for a dense polycrystal at 0 K. They say how a perfect crystal gives at first, and nothing of when it yields or breaks. Our DFT code, VASP or ABINIT gives the forces and stresses, and our own scripts fit the constants to them. Outside our DFT code they also relax the atoms, and they correct VASP's stress for its cutoff."}, "notes": ["Our DFT code strained the relaxed crystal, in PBEsol."], "structure": {"cell": {"a": 6.041}, "sites": [["Hf", "4a", 0, 0, 0], ["Ni", "4c", 0.25, 0.25, 0.25], ["Sn", "4b", 0.5, 0.5, 0.5]], "relaxed_in": "PBEsol", "starting_structure": "a calculated one from the Materials Project"}, "values": {"bulk_modulus_in_GPa": 140, "shear_modulus_in_GPa": 84, "Young's_modulus_in_GPa": 211}, "notes_on_the_results": {"notes": ["Elastic constants in GPa (atoms relaxed under strains of about 1%): C₁₁ = 264, C₁₂ = 78.1, C₄₄ = 79.0.", "A polycrystal, by Hill's mean: bulk modulus 140 GPa, shear modulus 84.4 GPa, Young's modulus 211 GPa, Poisson's ratio 0.25."]}, "run_times": {"this_calculation": ["Our DFT code, PBEsol relaxation in a fixed cell for the elastic constants, 2 runs (3 atoms, 17×17×17 k-mesh, 5 steps): 25 to 29 s each on 16 vCPUs (AMD EPYC)."]}}